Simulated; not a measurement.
{"formula": "CaGe4O9", "space_group": "C2", "property": "point defect", "of": {"defect": "interstitial O"}, "method": {"name": "HSE06 supercell at one k-point, with the atoms held where r²SCAN left them after a search in PBEsol, and corrected for its size", "program": "VASP 6.6.1, with our DFT code for the band gap and the permittivities, and pydefect 0.10.1 for the correction", "known_error": "This sort of defect wasn't checked systematically, but donors' levels deeper than 0.1 eV were 0.3 eV from measured ones on average, and anion vacancies' 0.5 eV."}, "notes": ["Charges from +2 to −2 were calculated, in a supercell of 70 atoms whose images lie 10.1 Å apart. There, at one mean-value k-point, away from Γ, VASP relaxed 17 defect structures with PBEsol, and then, with r²SCAN, the best at each charge that the defect held. A relaxation stops, often at its first step in the second functional, once it is predicted to gain under 4 meV more in the first or 8 meV in the second, and that gain is counted. One that runs out of steps may have up to 50 meV left. The size correction (after Kumagai and Oba) uses a static permittivity of 11.2 to 12.0 by axis.", "Each charge's spin was chosen at a k-point that splits degenerate levels, and in PBEsol unless another came close there, so a higher one may be the true one. Only its likeliest places were calculated, so a lower one may have been missed. Only the nearest neighbours are listed, so longer bonds may be left out.", "The remaining notes are on the crystal's structure and ground state.", "The gap in r²SCAN is typically 20 to 30% too narrow, by our tests."], "caution": "Some of these results are doubtful; see the notes after them.", "values": {"host_band_gap_eV": 5.17, "stable_charges": [2, 1, 0, -2], "transition_levels": [{"charges": "+2/+1", "above_valence_band_eV": 0.39, "below_conduction_band_eV": 4.78}, {"charges": "+1/0", "above_valence_band_eV": 2.08, "below_conduction_band_eV": 3.08}, {"charges": "0/-2", "above_valence_band_eV": 2.67, "below_conduction_band_eV": 2.5}]}, "structure": {"cell": {"a": 7.208, "b": 11.119, "c": 4.715, "beta": 116.13}, "sites": [["Ca", "2a", 0, 0, 0], ["Ge", "2a", 0, 0.6865, 0], ["Ge", "2b", 0, 0.5105, 0.5], ["Ge", "4c", 0.2249, 0.286, 0.3173], ["O", "2a", 0, 0.2295, 0], ["O", "4c", 0.1051, 0.8168, 0.8467], ["O", "4c", 0.1441, 0.5718, 0.8755], ["O", "4c", 0.2017, 0.4211, 0.4918], ["O", "4c", 0.2218, 0.6731, 0.4023]], "relaxed_in": "r²SCAN", "starting_structure": "a calculated one from the Open Quantum Materials Database"}, "ground_state": {"method": "r²SCAN", "program": "our DFT code", "energy_above_hull_meV_per_atom": 27, "magnetic_order": "none"}, "notes_on_the_results": {"notes": ["VASP then ran HSE06 on five of the defect's structures and on the perfect cell, with the atoms held. Those are the states that were stable in r²SCAN or might become so, and the hybrid hasn't tested any other charge. The valence-band top is the perfect cell's highest level, moved by r²SCAN's step from its k-point to the true top, and the gap of 5.2 eV is HSE06's by our DFT code.", "As the Fermi level rises through the gap, the defect's charge goes from +2 to +1, then 0, then −2. (+2/+1) lies 0.39 eV above the valence-band top and 4.78 eV below the conduction-band bottom. (+1/0) lies 2.08 eV above the valence-band top and 3.08 eV below the conduction-band bottom. (0/−2) lies 2.67 eV above the valence-band top and 2.50 eV below the conduction-band bottom. It takes more than one electron at once (negative U), and there the charge −1 lies 0.60 eV higher.", "Counting from the valence-band top, the study from r²SCAN's energies, in the same gap, has (+2/+1) at 0.35 eV; (+1/0) at 2.11 eV; (0/−2) at 2.56 eV.", "At a charge of −2, it has 3 Ge at 1.82 to 2.00 Å. At a charge of 0, it has 1 O at 1.46 Å. At a charge of +1, with one unpaired electron and 68% of the atoms' spin on one O, it has 1 O at 1.35 Å. At a charge of +2, it has 2 O at 1.46 Å, and 2 O atoms have moved 0.7 to 0.8 Å towards it.", "At a charge of +1, HSE06 leaves a force of 1.7 eV/Å, net of any in the perfect cell, on an atom, so that state might gain up to some tenths of an eV by relaxing.", "In the study in r²SCAN, the last hole at a charge of +2 is bound hardly more deeply, if at all, than one that traps itself in the perfect crystal, which gains 1.00 eV with its self-interaction avoided. So it may belong or pass to the host, and that charge may not be stable. HSE06 often makes so wide a gap too narrow, by a few tenths of an eV or, in the widest, by over 2 eV, so levels may lie further from one edge or both than is given, and one just inside the true gap may be missed."]}, "run_times": {"this_property": ["Our DFT code, r²SCAN single point (14 atoms, 60 k-points): 13 s on 4 vCPUs (AMD EPYC).", "Our DFT code, HSE06 single point with band energies (14 atoms, 36 k-points, bands at 3 k-points): 48 s on 16 vCPUs (AMD EPYC).", "Our DFT code, r²SCAN single point with band energies (14 atoms, 105 k-points, bands at 4 k-points): 20 s on 4 vCPUs (AMD EPYC).", "Our DFT code, r²SCAN DFPT Γ-point phonons, permittivity and Born charges with their ground state (14 atoms, 60 k-points, further k-points of its own for the field's response): 36 s on 16 vCPUs (AMD EPYC).", "pydefect, finite-size charge corrections, 20 runs: 2 to 3 s each on 4 vCPUs (AMD EPYC), summing to 44 s.", "Its runs, timed or not, include those on the perfect crystal, and the semilocal search for the defect's structures."]}}